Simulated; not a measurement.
{"formula": "Co2AgZn3", "space_group": "Cmmm", "property": "electric field gradients and quadrupole couplings", "method": {"name": "r²SCAN", "program": "dft", "known_error": "In our tests on 74 crystals, none a known magnet or with a U, 83 quadrupole couplings lay typically 10% from the measured ones, but small ones can be far off, and in four salts with nearly degenerate d orbitals Fe's Mössbauer splittings were mostly 1.6 to 3 times too large."}, "notes": ["The gradients are for atoms at rest. Vzz is the tensor's principal value of largest size. A coupling is the size of eQVzz/h, for the isotope's tabulated quadrupole moment Q (Stone, IAEA, INDC(NDS)-0833, 2021). A site's number counts its element's sites in the structure's order.", "The gradients are those of the magnetic state, whose order, uneven filling of the orbitals or slight distortion can give a site a gradient or an asymmetry that the structure's symmetry forbids. Where it makes a site's atoms differ, the largest is given. An NQR line leaves out the hyperfine field of that order, which would split it.", "The remaining notes are on the crystal's structure and ground state.", "r²SCAN puts the magnetic metals Cr, Fe and Co too low in energy beside many of their compounds, so one that has been made can seem unstable, most of all where that element is among its competing phases.", "r²SCAN can give a metal moments that are too large, or that the real one lacks, and can choose the wrong order."], "caution": "Some of these results are doubtful; see the notes after them.", "structure": {"cell": {"a": 3.848, "b": 11.674, "c": 3.552}, "sites": [["Co", "4i", 0, 0.3311, 0], ["Ag", "2a", 0, 0, 0], ["Zn", "2c", 0.5, 0, 0.5], ["Zn", "4j", 0, 0.1753, 0.5]], "relaxed_in": "r²SCAN", "starting_structure": "a guess, made by putting other elements into a known structure and scaling its cell"}, "values": {"sites": {"Co": {"Vzz_1e21_V_per_m2": 1.45, "asymmetry": 0.65, "Vzz_axis": "along a", "isotope": "59Co", "quadrupole_coupling_size_MHz": 14.8, "highest_NQR_line_MHz": 3.02}, "Ag": {"Vzz_1e21_V_per_m2": 8.01, "asymmetry": 0.25}, "Zn1": {"Vzz_1e21_V_per_m2": 3.22, "asymmetry": 0.52, "isotope": "67Zn", "quadrupole_coupling_size_MHz": 9.49, "highest_NQR_line_MHz": 2.72}, "Zn2": {"Vzz_1e21_V_per_m2": -1.85, "asymmetry": 0.96, "isotope": "67Zn", "quadrupole_coupling_size_MHz": 5.46, "highest_NQR_line_MHz": 1.46}}}, "ground_state": {"method": "r²SCAN", "program": "dft", "energy_above_hull_meV_per_atom": 100, "magnetic_order": "ferromagnetic", "kind_of_order_is_decided_in_this_method": false}, "notes_on_the_results": {"notes": ["By Löwdin's projections, Co's d orbitals hold 7.95 electrons, and dxy + dx²−y² − (dxz + dyz)/2 − dz² is +0.08, with z along the axis of Vzz. These counts move charge from anions to cations, so they compare only between sites with like neighbours, and to about 0.03 electron. A positive imbalance makes Vzz more positive, but uneven p orbitals, which aren't counted, often outweigh it.", "At Ag, Zn1 and Zn2, a coarser mesh of k-points may change the gradient by up to a quarter, or by 0.04 × 10²¹ V/m² where it is small.", "Where the asymmetry is near 1, Vzz's sign and axis say little.", "The remaining notes are on the crystal's structure and ground state.", "The crystal's relaxation moved far from the starting structure."]}, "run_times": {"this_property": ["r²SCAN single point with electric field gradients, 2 runs (12 atoms, spin-polarised): 63 s (600 k-points) and 2.1 min (1,152 k-points) on 16 vCPUs (AMD EPYC).", "r²SCAN single point (12 atoms, 576 k-points, spin-polarised): 1.7 min on 16 vCPUs (AMD EPYC).", "Together these used 78 vCPU-minutes."]}}